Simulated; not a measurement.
{"formula": "Sr6In2O", "space_group": "Fm-3m", "property": "optical response and colour of a metal", "method": {"name": "r²SCAN", "program": "dft", "known_error": "In our tests on 21 metals, its reflectance near 633 nm missed the measured one by 4 percentage points in the median, but by 19 to 28 in copper, TiN and AuAl₂, and in an earlier test by 38 in VN."}, "notes": ["The spectrum is that of independent particles, without local fields or spin–orbit coupling. The free electrons' damping isn't calculated, but taken as 0.1 eV. The transitions between bands are smeared by 0.1 eV, and their lifetimes, which would smooth peaks and dips, are left out.", "A reflectance is a flat surface's at normal incidence, and the colour is that of its mirror reflection in daylight. They and ε are means over polarisations. The film is free-standing and has that mean ε, and the sunlight is AM1.5G. The sphere is far smaller than the wavelength, and a value for a range is a mean over photon energy. The dip is the lowest clear local minimum from 390 to 750 nm, and its place is only rough.", "These are the figures of the magnetic order that is given, and can change much with that order. The plasma energy and colour can be far off if the moments are false.", "The lowest plasmon is taken as the first energy at which ε₁ rises through zero with an ε₂ under 2, or under 5 if that zero is sharp. The strongest peak of energy loss can lie far higher.", "The remaining notes are on the crystal's structure and ground state.", "r²SCAN can give a metal moments that are too large, or that the real one lacks, and can choose the wrong order."], "values": {"unscreened_plasma_energy_of_free_electrons_eV": 2.44, "lowest_plasmon_eV": 7.97, "interband_onset_eV": null, "reflectance_percent": {"450 nm": 53, "550 nm": 45, "633 nm": 46, "650 nm": 46}, "permittivity_at_633_nm": {"ε1": -0.08, "ε2": 13}, "dip_in_reflectance": {"wavelength_nm": 520, "reflectance_percent": 43}, "interband_ε2": {"0.5 eV": 8.1, "0.75 eV": 4.8, "1 eV": 8.1, "1.25 eV": 16, "1.5 eV": 23, "2 eV": 13, "3 eV": 4.0, "5 eV": 4.3}, "plasmonic_quality_−ε1/ε2_at_633_nm": 0.01, "colour_CIELAB": {"L*": 73, "a*": 5, "b*": -3, "C*": 6}, "sunlight_absorbed_by_an_opaque_piece_percent": 54, "daylight_through_a_10_nm_film_percent": 39, "absorption_of_a_small_sphere_in_water_um2_per_um3": {"400 to 700 nm": 31, "700 to 1350 nm": 5.6}, "mean_interband_ε2_from_800_to_2500_nm": 11}, "structure": {"cell": {"a": 10.653}, "sites": [["Sr", "24e", 0.2403, 0, 0], ["In", "8c", 0.25, 0.25, 0.25], ["O", "4a", 0, 0, 0]], "relaxed_in": "r²SCAN", "starting_structure": "a calculated one from the Alexandria database"}, "ground_state": {"method": "r²SCAN", "program": "dft", "energy_above_hull_meV_per_atom": 53, "magnetic_order": "ferromagnetic", "kind_of_order_is_decided_in_this_method": false}, "notes_on_the_results": {"notes": ["The mean ε₁ first rises through zero at 0.72 eV, but with an ε₂ of 6.3 that is too damped to count as a plasmon. The lowest zero that is sharp, or has little loss, is the plasmon at 7.97 eV.", "Up to 8 eV, the mean ε₂ of the transitions between bands has local peaks of 23 at 1.5 eV and 6.4 at 3.6 eV. It is already over 1 at 0.3 eV, the lowest energy that is looked at, so no onset is given. A clear window, in which it stays under 1 just above the plasmon, is looked for only where the plasmon lies under 5 eV.", "Between 0.5 and 5 eV, a small sphere of it in water absorbs with its most prominent peak at 2.93 eV, where its cross-section for each volume is 71 μm² per μm³ and ε is −2.6 + 4.2i. By 5 eV that cross-section has risen further, to 107. The sphere's plasmon needs ε₁ near −3.5 and a small ε₂."]}, "run_times": {"this_property": ["r²SCAN single point with independent-particle optics (9 atoms, 7×7×7 k-mesh, 111 empty bands, spin-polarised): 21 min on 4 vCPUs (AMD EPYC)."]}}